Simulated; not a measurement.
{"formula": "YbS2", "space_group": "P-1", "property": "a calculation that gave no result", "of": {"calculation": "the Raman spectrum"}, "method": {"name": "the Raman spectrum, for the crystal as relaxed in r²SCAN", "program": "dft"}, "notes": ["The remaining notes are on the crystal's structure and ground state.", "r²SCAN binds trivalent Yb too weakly, by about 0.6 eV for each Yb atom beyond its usual error, and divalent YbCl₂ by 0.4, in our tests against measurement. It also puts Yb's filled 4f levels too high, which narrows the gap of a compound of divalent Yb or closes it.", "r²SCAN can give a metal moments that are too large, or that the real one lacks, and can choose the wrong order."], "caution": "The crystal's structure or ground state is in some doubt; see the notes after the results.", "structure": {"cell": {"a": 7.78, "b": 8.106, "c": 9.097, "alpha": 70.22, "beta": 85.54, "gamma": 70.67}, "sites": [["Yb", "2i", 0.0579, 0.4777, 0.2841], ["Yb", "2i", 0.0689, 0.9612, 0.7816], ["Yb", "2i", 0.4367, 0.777, 0.4744], ["Yb", "2i", 0.4408, 0.2869, 0.9663], ["S", "2i", 0.1081, 0.5633, 0.9551], ["S", "2i", 0.1247, 0.0893, 0.4384], ["S", "2i", 0.2439, 0.0136, 0.0098], ["S", "2i", 0.2451, 0.5133, 0.5105], ["S", "2i", 0.2511, 0.7404, 0.2432], ["S", "2i", 0.2608, 0.2302, 0.7431], ["S", "2i", 0.3627, 0.1684, 0.3161], ["S", "2i", 0.3885, 0.6735, 0.7995]], "relaxed_in": "r²SCAN", "starting_structure": "a calculated one from the Materials Project"}, "ground_state": {"method": "r²SCAN", "program": "dft", "energy_above_hull_meV_per_atom": 92, "magnetic_order": "ferromagnetic"}, "notes_on_the_results": {"notes": ["It was stopped before it finished.", "The remaining notes are on the crystal's structure and ground state.", "The crystal's relaxation began in space group C2/c with 6 atoms in the primitive cell, and didn't keep that symmetry.", "Another structure of this formula, one built by analogy with a form of LaS₂, in space group Pnma, lies 39 meV per atom below the crystal.", "With an open 4f shell on Yb, the crystal may really have a gap: in our tests r²SCAN left none in NaYbS₂, to which HSE06 gave 2.2 eV."]}, "run_times": {"this_calculation": ["r²SCAN finite-difference Γ-point phonons with their ground state, with its SCF unconverged (24 atoms, 210 k-points, spin-polarised): 22 min on 16 vCPUs (Intel Xeon).", "r²SCAN finite-difference Γ-point phonons with their ground state, unfinished (24 atoms, 210 k-points, spin-polarised): 10 h on 32 vCPUs (Intel Xeon).", "Together these used 326 vCPU-hours."]}}